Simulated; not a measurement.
{"formula": "Ti2MnIr2AgAl2", "space_group": "P-4m2", "property": "orbital make-up of the electronic states", "method": {"name": "r²SCAN, with Löwdin's projections of the states", "program": "our DFT code", "known_error": "In our tests on 61 crystals, our DFT code and VASP agreed within 0.05 eV on a centre and 1 point on a share nine times in ten, but another choice of orbitals often changes a share by 10 to 60% of itself, and typically moves a centre by 0.1 eV, or by 0.3 for an early metal's d and 0.7 for a metal's p."}, "notes": ["Our DFT code projects the states on free atoms' orbitals, made orthogonal by Löwdin's method, and our own script averages over energy, so counts and shares are approximate.", "A shell's centre is the mean energy of the middle 80% of its filled states, over all its element's atoms, and its marks are the means around their 10% and 90% points. Its count includes its share of the bonds, so a formally empty shell has one too.", "Energies are from the Fermi level, and states are counted down to −12 eV, or −17 for Ti 3d and Al 3p. A shell may have gaps between its marks, so its centre is a mean and needn't be a level. Weight in a distant band can pull a mark far out, and the centre too.", "Densities of states are of both spins, and are converged to about 5%, except beside narrow peaks and in dips. Those at the Fermi level are averaged over about 0.1 eV, so beside a steep edge they take in its tail.", "The rest of the states lies in shells that aren't named, such as most elements' outer s, or in no orbital, as between the atoms. Most metals' empty p shells aren't projected on, so their neighbours' counts and shares take in part of that weight.", "These states are calculated without spin–orbit coupling, which would split Ir 5d."], "values": {"filled_shells": {"Ti 3d": {"electrons_per_atom": 2.9, "centre_eV": -2.63, "lower_mark_eV": -5.7, "upper_mark_eV": -0.8}, "Mn 3d": {"electrons_per_atom": 6.1, "centre_eV": -1.41, "lower_mark_eV": -3.6, "upper_mark_eV": -0.7}, "Ir 5d": {"electrons_per_atom": 8.1, "centre_eV": -3.54, "lower_mark_eV": -5.4, "upper_mark_eV": -1.8}, "Ag 4d": {"electrons_per_atom": 9.7, "centre_eV": -6.15, "lower_mark_eV": -7.1, "upper_mark_eV": -4.0}, "Al 3p": {"electrons_per_atom": 2.5, "centre_eV": -3.89, "lower_mark_eV": -6.9, "upper_mark_eV": -1.1}}, "states_at_the_fermi_level_per_eV_per_atom": 0.28, "mean_states_per_eV_per_atom_in_ranges_from_the_fermi_level": {"−1.5 to 0 eV": 0.73, "−0.3 to 0 eV": 0.25, "0 to 0.3 eV": 0.33, "0 to 1.5 eV": 0.68}, "shares_at_the_fermi_level_percent": {"Ti 3d": 33, "Ir 5d": 19, "Al 3p": 16, "Mn 3d": 16, "Ag 4d": 5, "the rest": 11}, "states_at_the_fermi_level_per_eV_per_atom_of_its_element": {"Ti 3d": 0.36, "Mn 3d": 0.34, "Ir 5d": 0.22, "Ag 4d": 0.11, "Al 3p": 0.18}}, "structure": {"cell": {"a": 4.276, "c": 6.211}, "sites": [["Ti", "2g", 0, 0.5, 0.2326], ["Mn", "1a", 0, 0, 0], ["Ir", "1b", 0.5, 0.5, 0], ["Ir", "1d", 0, 0, 0.5], ["Ag", "1c", 0.5, 0.5, 0.5], ["Al", "2g", 0, 0.5, 0.7595]], "relaxed_in": "r²SCAN", "starting_structure": "a calculated one from the Open Quantum Materials Database"}, "ground_state": {"method": "r²SCAN", "program": "our DFT code", "energy_above_hull_meV_per_atom": 63, "magnetic_order": "none"}, "notes_on_the_results": {"notes": ["Within 1.5 eV of the Fermi level the density of states, per eV and atom and averaged over about 0.1 eV, is highest (1.41) at −1.20 eV. It stays above half of that from −1.53 to −0.68 eV, which reaches beyond those 1.5 eV. Within 1.5 eV of the Fermi level it is lowest (0.19) at +0.75 eV."]}, "run_times": {"this_property": ["Our DFT code, r²SCAN single point with density of states (8 atoms, 384 k-points, 2,475-point k-mesh for the density of states): 50 s on 4 vCPUs (AMD EPYC)."]}}